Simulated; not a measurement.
{"formula": "Ca4PtAgAu2", "space_group": "R-3m", "property": "Mössbauer parameters", "of": {"nucleus": "197Au"}, "method": {"name": "r²SCAN", "program": "dft", "known_error": "Those of linear gold(I) were 11 to 38% too small, and those of square-planar gold(III) up to 1.9 mm/s off, most of all where the measured one is near zero."}, "notes": ["Spin–orbit coupling is left out, which can move the gradients at and beside Pt and Au. In our tests it moved some heavy elements' by next to nothing, and Bi's in Bi₂Se₃ by over half.", "The line was fitted to shifts from −1.47 to +2.45 mm/s, so one outside that range may be further off."], "values": {"sites": {"Au": {"isomer_shift_mm_per_s": null, "quadrupole_splitting_mm_per_s": 0.02}}}, "structure": {"cell": {"a": 5.079, "c": 24.794}, "sites": [["Ca", "6c", 0, 0, 0.12], ["Ca", "6c", 0, 0, 0.3702], ["Pt", "3a", 0, 0, 0], ["Ag", "3b", 0, 0, 0.5], ["Au", "6c", 0, 0, 0.2452]], "relaxed_in": "r²SCAN", "starting_structure": "a calculated one from the Alexandria database"}, "ground_state": {"method": "r²SCAN", "program": "dft", "energy_above_hull_meV_per_atom": 39, "magnetic_order": "none"}, "notes_on_the_results": {"notes": ["The parameters are for atoms at rest. Velocities are for the γ ray of 77.3 keV. The splitting has the sign of eQVzz, for the ground level's tabulated quadrupole moment Q of +547 mb (Stone, IAEA, INDC(NDS)-0833, 2021).", "At Au the isomer shift comes out as +6.63 mm/s.", "At Au, a coarser mesh of k-points changes the quadrupole splitting by 0.01 mm/s.", "So its gradient, in 10²¹ V/m², isn't given as a value: Vzz = +0.152 along c (towards a neighbouring Ca) and η = 0.", "By Löwdin's projections in the DFT code, Au's d orbitals hold 9.70 electrons, and dxy + dx²−y² − (dxz + dyz)/2 − dz² is 0.00, with z along the axis of Vzz. These counts move charge from anions to cations, so they compare only between sites with like neighbours, and to about 0.03 electron. A positive imbalance makes Vzz more positive, but uneven p orbitals, which aren't counted, often outweigh it.", "The isomer shift is against a source in Pt, from the density at the nucleus by a straight line that is fitted to the measured shifts of 12 sites. It misses those by nearly a fifth of their range, so the shift isn't given as a value."]}, "run_times": {"this_property": ["r²SCAN single point with electric field gradients (8 atoms, 2,048 k-points): 67 s on 4 vCPUs (Intel Xeon).", "r²SCAN single point with electric field gradients on a coarser k-mesh as a check (8 atoms, 1,323 k-points): 54 s on 4 vCPUs (Intel Xeon).", "r²SCAN single point (8 atoms, 500 k-points): 31 s on 4 vCPUs (Intel Xeon).", "Together these used 10 vCPU-minutes."]}}